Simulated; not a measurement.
{"film": "amorphous In–Ga–Zn oxide (In:Ga:Zn = 1:1:4)", "defect": "an oxygen vacancy", "method": "Plane-wave PAW DFT in VASP 6.6.1, with the potentials In_d, Ga_d_GW, Zn, O and H, at 450 eV, in a periodic amorphous cell of about 72 metal atoms, made self-consistent at the one k-point (¼, ¼, ¼). Each run begins with a rough one in PBEsol, which in a charged cell gives a BRMIX warning, as it starts from neutral atoms. Every run is a single point at a structure that r²SCAN relaxed in our DFT code, in a cell that a learned potential had quenched. A defect's structure is a minimum from a search about one site. It needn't be the lowest there, nor its charge the stable one. The cell has one defect for about 100 O, and a uniform background cancels any charge. Its O are matched to the perfect film's by the least movement, which also names any vacant site, and a distance from the defect is from the nearest of that site and its H. r²SCAN and LAK are meta-GGAs, and HSE06 is a screened hybrid. A quadrupole coupling, as NMR sees it, is C_Q = eQV_zz/h, where V_zz is the largest principal value in size of the electric field gradient at the nucleus, with the atoms at rest and no spin. η is that tensor's asymmetry, from 0 to 1, and near 1 the sign of C_Q means little. Q is 2.85783 for ²H, −25.58 for ¹⁷O, 772 for ¹¹⁵In, 107 for ⁷¹Ga and 122 for ⁶⁷Zn, in mb (Pyykkö, Mol. Phys. 116, 1328, 2018), the last good to 8%. The cores are frozen, so their polarisation is left out. The atoms described are any H, any hydroxyl's O, the nearest metal to any H on metal and, where electrons are trapped, the nearby metal or pair of metals whose spheres gain most s electrons in r²SCAN. Beside an H, those must also match the metals that hold the electrons in our DFT code. If that leaves no O or no metal, the most changed one is added, which is that within 4 Å whose 1s level the defect moves most, up or down. In, Ga and Zn count as bonded to O within 2.65, 2.35 and 2.5 Å, and to H within 2.45, 2.2 and 2.25, and H to O within 1.3.", "film's_making": "The film is modelled by 6 cubic, periodic and stoichiometric cells of 156 atoms, with no surface and no hydrogen of their own. A learned potential cooled each from a melt, at 10 K/ps from 1,900 to 700 K, at no pressure. 2 more of this film's cells were dropped for beginning to crystallise. r²SCAN relaxed the cells to zero pressure, though a cube keeps a shear stress of about 1 GPa, and aged them: it put a vacancy (neutral, and +2) or a proton at each O, or a hydride beside each metal atom, relaxed, undid that and relaxed again, and kept any form that was over 0.04 eV lower with no O–O or metal–metal bond. A wider search can still find lower ones. A sputtered or ALD film isn't made so, and its structure may differ.", "known_errors": "Against PySCF's r²SCAN with all electrons in 11 small molecules, the gradients at In, Ga and Zn were on average 10 to 12% too small with the usual potentials, and 2 to 4% with semicore ones, which free the next s and p shells. With either they were about 4% too small at O, and 3% too large at H. In four cells of amorphous InGaZnO₄, semicore potentials raised In's by 10%, Ga's by 9% and Zn's by 4%. No value here is corrected for that. In five defects' cells with the usual potentials, a cutoff of 600 eV or four k-points moved an element's in r²SCAN by under 1% on average. No larger cell was tried, and no second code has repeated a film.", "lab_check": "Against seven measured couplings of Zn, Ga and O in crystalline oxides and hydroxides, r²SCAN's median miss was 20%, which misses our bar of 15%, LAK's 20% and HSE06's 18%. r²SCAN's were 20 to 26% too small at three Ga, 43% at the one Zn, and up to 17% too large at three O. With semicore potentials, which we tried afterwards, its median miss was 18%. We found none at In or H, or in a film.", "series": "Quadrupole couplings: oxygen vacancies in amorphous In–Ga–Zn oxide (In:Ga:Zn = 1:1:4)", "cell": {"name": "cell 4, site 133", "atoms_with_no_defect": "In12 Ga12 Zn48 O84", "side_Å": 12.52, "film's_density_g/cm³": 5.7}, "charge": "+2", "metals_about_the_vacant_site_in_the_perfect_film": "Zn4", "atoms_within_4_Å_of_the_defect_or_described_below,_by_their_numbers_in_this_cell,_xyz_in_Å": "the vacant site: 0.00 0.00 0.00; O 110: -0.04 -1.21 -1.51; Zn 33: 1.68 -0.22 -1.13; Zn 48: -1.70 -1.18 -0.27; Zn 63: -0.25 1.45 1.59; O 134: 0.49 -0.33 2.36; O 106: 2.23 -1.37 0.53; Zn 56: 0.77 -2.16 1.59; O 104: -0.77 -2.82 0.58; O 124: -2.65 -0.62 1.30; O 99: 2.27 1.68 -1.16; O 138: 0.80 2.93 0.99; O 133: -2.04 2.27 1.05; Zn 49: 0.42 -3.14 -1.00; Zn 67: 0.79 3.06 -1.02; Zn 64: -1.36 -0.81 -2.96; O 108: -2.90 -0.59 -1.79; In 3: 3.16 -0.13 1.94; O 152: -2.34 2.47 -1.85; O 81: 2.95 -1.37 -2.17; Ga 13: -0.22 0.24 3.98; O 74: 1.45 0.62 -3.67", "nuclei": [{"nucleus": "¹⁷O of atom 110", "is": "the most changed O within 4 Å", "neighbours_(and_how_many_O_each_metal_has)": "Zn at 2.01 Å (4 O), Zn at 2.02 Å (4 O), Zn at 2.05 Å (4 O), Zn at 2.07 Å (4 O)", "from_the_defect_Å": 1.93, "in_the_perfect_film": "Zn at 1.98 Å (4 O), Zn at 1.98 Å (4 O), Zn at 2.04 Å (5 O), In at 2.27 Å (6 O)", "moved_from_there_Å": 1.17, "in_the_perfect_film_in_r²SCAN": {"C_Q_MHz": -2.12, "η": 1.0}, "C_Q_MHz": {"r²SCAN": 1.19, "LAK": 1.17, "HSE06": 1.21}, "η": {"r²SCAN": 0.57, "LAK": 0.54, "HSE06": 0.62}}, {"nucleus": "⁶⁷Zn of atom 63", "is": "the most changed metal within 4 Å", "neighbours": "O at 1.91, 2.05, 2.05 and 2.07 Å; nearest metal Ga at 2.68 Å", "from_the_defect_Å": 2.16, "in_the_perfect_film": "O at 1.89, 1.94, 2.01 and 2.03 Å; nearest metal In at 3.02 Å", "moved_from_there_Å": 0.6, "in_the_perfect_film_in_r²SCAN": {"C_Q_MHz": -21.4, "η": 0.9}, "C_Q_MHz": {"r²SCAN": 19.0, "LAK": 19.5, "HSE06": 19.3}, "η": {"r²SCAN": 0.85, "LAK": 0.83, "HSE06": 0.89}}], "other_atoms_within_4_Å": {"columns": "the atom (and its neighbours), its distance from the defect in Å, C_Q in MHz in the perfect film in r²SCAN, the same here in r²SCAN, LAK and HSE06, and η here in r²SCAN", "rows": ["Zn 33 (4 O) 2.04 24.6 -13.9 -14.2 -14.7 0.81", "Zn 48 (4 O) 2.08 19.6 39.2 40.1 39.5 0.28", "O 134 (GaZn2, was InGaZn2) 2.44 -3.56 3.97 3.74 4.11 0.15", "O 106 (InZn3) 2.67 -2.27 -1.41 -1.24 -1.59 0.81", "Zn 56 (4 O) 2.79 20.8 17.3 17.7 17.4 0.89", "O 104 (InZn3) 2.98 -2.22 2.74 2.63 2.83 0.60", "O 124 (GaZn2) 3.01 1.75 3.03 2.84 3.19 0.48", "O 99 (Zn4) 3.05 1.64 2.63 2.59 2.66 0.45", "O 138 (InZn3) 3.20 -3.26 3.98 3.83 4.09 0.64", "O 133 (InGaZn2) 3.23 -1.58 2.08 2.10 2.15 0.99", "Zn 49 (4 O) 3.32 19.2 -19.6 -20.0 -20.3 0.37", "Zn 67 (4 O, was 5 O) 3.33 27.9 45.2 46.5 45.2 0.09", "Zn 64 (4 O) 3.36 -22.8 16.2 16.5 16.5 0.08", "O 108 (Zn4) 3.46 3.38 -2.77 -2.67 -2.84 0.77", "In 3 (4 O, was 5 O) 3.71 209 225 222 237 0.94", "O 152 (GaZn2) 3.87 4.36 3.98 3.61 4.20 0.21", "O 81 (Zn4) 3.91 2.06 -2.78 -2.70 -2.84 0.90", "Ga 13 (4 O) 3.99 18.8 6.8 6.7 7.1 0.79", "O 74 (GaZn2) 4.00 3.78 3.97 3.70 4.15 0.82"]}, "run_times": ["r²SCAN ground state, with core levels and field gradients, in VASP, 2 runs (155 to 156 atoms): 666 to 846 s each on 16 vCPUs (AMD EPYC, Intel Xeon).", "LAK ground state, with core levels and field gradients, in VASP (155 atoms): 675 s on 16 vCPUs (AMD EPYC).", "HSE06 ground state, with core levels and field gradients, in VASP (155 atoms): 3,258 s on 16 vCPUs (AMD EPYC)."]}